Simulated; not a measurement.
{"material": "amorphous Sb₂₀Si₁₉Se₃₉.₆S₂₁.₄", "family": "chalcogenide glasses", "design": {"Ge": 0, "As": 0, "Sb": 20, "Si": 19, "Ga": 0, "chalcogens": {"Se": 65, "S": 35}}, "nominal_atomic_percent": {"Sb": 20, "Si": 19, "Se": 39.65, "S": 21.35}, "method": "A learned potential (a NEP fitted to r²SCAN-D3) cooled 16 melts of about 400 atoms from 1400 K at 0.5 K/ps in LAMMPS. The melts were cooled under 0.1 GPa, which was then released. The densities and neighbours are the potential's, at 300 K, over the 16 that stayed amorphous. The mean coordination counts an atom's neighbours, which lie within 1.18 times the sum of the covalent radii. The neighbours are counted in the same way. The rest are means over small cells, which the potential quenched faster. r²SCAN-D3 in the DFT code relaxed the atoms without spin, in a cell whose volume the potential had set, and HSE06 was run on the result. A gap lies between a cell's highest filled and lowest empty levels at Γ. The gap without tail states leaves about four orbitals per hundred atoms out of each band. The formation energy is from the elements' crystals, with no correction. The quench is many orders of magnitude faster than any real melt's, and the glass has no hydrogen or pores, so a deposited film may be denser or lighter. This composition may crystallise or unmix when it is really melted. In tests r²SCAN-D3 lowered the potential's resting cells by 20 to 75 meV/atom, so the potential's structures are approximate. No glass with Sb and without Ge was compared with measurements. In such selenides this potential has given Sb four Se at 2.72 Å, where measured Ge–Ga–Sb–Se glasses have three at 2.58 Å, so this network may be its artefact.", "check_against_measurements": {"summary": "This method's density was compared with 44 bulk chalcogenide glasses. It was 5% low on average and 12% low at worst, and a change between any two was off by 4.4% (root mean square). Between like glasses of one series it did no better than keeping the volume of an atom constant. The error follows the composition, for a reason that is unchecked. Ge–As–Se glasses with at most 25% Ge and at least 60% Se were 6 to 10% too light and GeS₂ 12%, while selenides with 33 to 40% Ge were within 2%, glasses with Ga within about 3%, and tellurides 0 to 5% too light. The number density is the same quantity over the known mean mass, so it has the same errors. No deposited film was compared, and nor was any gap, formation energy or coordination number.", "properties": {"density": {"bar": "met", "least_change_taken_as_resolved": "13%"}, "number density": {"bar": "met", "least_change_taken_as_resolved": "13%"}}}, "density_g_per_cm3": {"mean": 3.591, "standard_error": 0.009}, "atoms_per_nm3": {"mean": 31.872, "standard_error": 0.083}, "mean_coordination": {"mean": 2.629, "standard_error": 0.004}, "formation_energy_ev_per_atom": {"mean": -0.357, "standard_error": 0.005}, "r2scan_gap_ev": {"mean": 1.032, "standard_error": 0.148}, "r2scan_gap_without_tail_states_ev": {"mean": 2.015, "standard_error": 0.083}, "hse06_gap_ev": {"mean": 1.4, "standard_error": 0.167}, "hse06_gap_without_tail_states_ev": {"mean": 2.477, "standard_error": 0.088}, "each_glass_density_g_per_cm3": [3.604, 3.535, 3.577, 3.618, 3.609, 3.614, 3.532, 3.605, 3.607, 3.538, 3.526, 3.635, 3.599, 3.619, 3.592, 3.642], "neighbours": {"Sb": {"Sb": {"number": 0.566, "distance_angstrom": 2.94}, "Si": {"number": 0.003, "distance_angstrom": 2.691}, "S": {"number": 0.483, "distance_angstrom": 2.496}, "Se": {"number": 2.003, "distance_angstrom": 2.65}}, "Si": {"Sb": {"number": 0.003, "distance_angstrom": 2.691}, "Si": {"number": 0.005, "distance_angstrom": 2.583}, "S": {"number": 1.757, "distance_angstrom": 2.142}, "Se": {"number": 2.24, "distance_angstrom": 2.291}}, "S": {"Sb": {"number": 0.452, "distance_angstrom": 2.496}, "Si": {"number": 1.564, "distance_angstrom": 2.142}}, "Se": {"Sb": {"number": 1.011, "distance_angstrom": 2.65}, "Si": {"number": 1.074, "distance_angstrom": 2.291}}}, "small_cells": {"asked": 6, "relaxed": 6, "with_hse06": 6, "whose_relaxation_ended_early": 0, "with_crystalline_order": 0}, "run_times": ["a learned potential's quench at 0.5 K/ps in LAMMPS, 4 melts to a run, 4 runs (399 to 401 atoms): 6,428 to 6,690 s each on 4 vCPUs (AMD EPYC).", "a learned potential's quench of 6 small cells in LAMMPS (80 atoms): 224 s on 4 vCPUs (AMD EPYC).", "r²SCAN-D3 relaxation, 6 runs (79 to 81 atoms): 133 to 427 s each on 16 vCPUs (AMD EPYC).", "r²SCAN-D3 single point, 6 runs (79 to 81 atoms): 7 to 15 s each on 16 vCPUs (AMD EPYC).", "HSE06 single point, 6 runs (79 to 81 atoms): 25 to 74 s each on 16 vCPUs (AMD EPYC, Intel Xeon)."]}